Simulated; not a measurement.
{"formula": "V2CrIr9", "space_group": "P4/mmm", "property": "magnetocrystalline anisotropy and orbital moments", "method": {"name": "r²SCAN with spin–orbit coupling, in the projected form, by second variation, summed by tetrahedra", "program": "dft", "known_error": "On 20 ferromagnetic metals in our tests, given their measured structures and orders, it had the measured easy direction for 16 and the anisotropy constant within a factor of two for 10, but another order can reverse its sign. r²SCAN has no unique form for spins that can tilt. On 60 random magnets with small cells, in the DFT code but with smearing, older PAW data and coarser k-meshes, the spin–orbit part in its multicollinear form, which we trust less, differed from the projected form's by a median of 21%, and had the other sign for 6. In the projected form, second variation came within 10% of self-consistent runs for 56 of the 58 of those that had both."}, "notes": ["With so heavy an element, second variation can be a third off a self-consistent result.", "The anisotropy is for 0 K, and includes the dipolar energy. We haven't tested the orbital moments against measurements.", "An element's sites are numbered as they come in the structure.", "The remaining notes are on the crystal's structure and ground state.", "r²SCAN puts the magnetic metals Cr, Fe and Co too low in energy beside many of their compounds, so one that has been made can seem unstable, most of all where that element is among its competing phases.", "r²SCAN can give a metal moments that are too large, or that the real one lacks, and can choose the wrong order."], "values": {"anisotropy_constant_MJ_per_m3": 1.8, "anisotropy_energy_meV_per_magnetic_atom": 1.9, "easy_axis": "c", "direction_is_clear_of_the_k_point_error": true, "spin_magnetisation_T": 0.12, "orbital_moments_μB": {"spins along c": {"V": -0.01, "Cr": 0.061, "Ir1": 0.079, "Ir2": 0.013, "Ir3": 0.017, "Ir4": 0.044}, "spins along a": {"V": -0.014, "Cr": 0.041, "Ir1": 0.058, "Ir2": 0.015, "Ir3": 0.017, "Ir4": 0.047}}}, "structure": {"cell": {"a": 3.811, "c": 11.424}, "sites": [["V", "2g", 0, 0, 0.3317], ["Cr", "1a", 0, 0, 0], ["Ir", "1c", 0.5, 0.5, 0], ["Ir", "2e", 0, 0.5, 0.5], ["Ir", "2h", 0.5, 0.5, 0.3338], ["Ir", "4i", 0, 0.5, 0.1682]], "relaxed_in": "r²SCAN", "starting_structure": "a calculated one from the Alexandria database"}, "ground_state": {"method": "r²SCAN", "program": "dft", "energy_above_hull_meV_per_atom": 19, "magnetic_order": "ferromagnetic"}, "notes_on_the_results": {"notes": ["Spin–orbit coupling is added to the collinear state by second variation. In r²SCAN the spin moments within atomic spheres are V 0.27, Cr 2.41, Ir1 −0.20, Ir2 −0.06, Ir3 −0.09, Ir4 −0.17 μB.", "The easy axis is c. Spins at right angles to it, along a, cost 1.87 meV per magnetic atom more, so K = 1.80 MJ/m³, to within about 0.05 from the k-points and how they are summed.", "In meV per magnetic atom, the energy along a less that along c is made of +1.81 from spin–orbit coupling in second variation with smearing, +0.08 from removing the smearing and −0.02 from the dipolar fields between the atoms (without a sample's shape). Half the change in each element's spin–orbit energy is V −0.03, Cr −0.12, Ir +1.38. That splits what two elements cause together equally between them, and would add up to the first part if second order were exact.", "Orbital moments are means over a site's atoms, projected on orthogonalised (Löwdin) atomic orbitals, in second variation, and positive where parallel to the atom's spin.", "The anisotropy field 2|K|/M would be 36.5 T and the hardness 12.13, but no field, magnetic hardness or energy product is given as a value where μ₀M is under 0.2 T.", "The dipolar part is summed over the spin density of the run without spin–orbit coupling. It leaves out each atom's field on itself, taking an atom to be all the points that lie nearest to it.", "In its projected form, r²SCAN sees the spin density only along the direction that is being tested, so a tilt of the spins away from that direction has no exchange field.", "The finest k-mesh has 7,776 points. The directions' energies are summed on it by tetrahedra, which have no smearing but converge more slowly with the k-mesh. The density, the spin and orbital moments and the elements' shares have a Gaussian smearing of 0.1 eV. The PAW data and the cutoff, of 627 eV, are the defaults of the DFT code."]}, "run_times": {"this_property": ["r²SCAN single point (12 atoms, 288 k-points, spin-polarised): 42 s on 8 vCPUs (Intel Xeon).", "NumPy and SciPy, dipolar sum over the spin density: 8 s on 8 vCPUs (Intel Xeon).", "r²SCAN single point with force-theorem magnetic anisotropy, continued from the converged state, 2 runs (12 atoms, 288 k-points, spin-polarised): 6.8 min (2,304-point k-mesh for the non-self-consistent bands) and 14 min (7,776-point k-mesh for the non-self-consistent bands) on 8 vCPUs (Intel Xeon).", "Together these used 2.9 vCPU-hours."]}}